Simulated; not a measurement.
{"formula": "Mg2SnS4", "space_group": "Pnma", "property": "band gap under pressure", "method": {"name": "r²SCAN, from cells of slightly less and more volume with the shape and atoms relaxed, at 0 K", "program": "dft", "known_error": "In our tests of r²SCAN on nine mostly stiff crystals without moments, the gap's dE/d ln V was on average 1.0 eV from the measured one and its dE/dP 7 meV per GPa, though a soft crystal's error per GPa can be many times that."}, "notes": ["The slopes leave out spin–orbit coupling, which can change them.", "The remaining notes are on the crystal's structure and ground state.", "The gap in r²SCAN is typically 20 to 30% too narrow, by our tests."], "caution": "Some of these results are doubtful; see the notes after them.", "values": {"gap_slope_with_pressure_meV_per_GPa": null, "gap_slope_with_log_volume_eV": null, "least_direct_gap_slope_with_log_volume_eV": null, "hydrostatic_bulk_modulus_GPa": 54.4}, "structure": {"cell": {"a": 13.011, "b": 7.541, "c": 6.242}, "sites": [["Mg", "4a", 0, 0, 0], ["Mg", "4c", 0.2306, 0.25, 0.4987], ["Sn", "4c", 0.41, 0.25, 0.9247], ["S", "4c", 0.0752, 0.25, 0.7511], ["S", "4c", 0.4078, 0.25, 0.3036], ["S", "8d", 0.1683, 0.5041, 0.2428]], "relaxed_in": "r²SCAN", "starting_structure": "a calculated one from the Materials Project"}, "ground_state": {"method": "r²SCAN", "program": "dft", "energy_above_hull_meV_per_atom": 10, "band_gap_eV": 2.67, "band_gap_with_spin_orbit_eV": 2.66, "magnetic_order": "none"}, "notes_on_the_results": {"notes": ["With 2% less and more volume (steps of 0.02 in ln V), and the shape and atoms relaxed, the pressure changes by +1.14 and −1.04 GPa, which is a bulk modulus of 54.4 GPa. Each 1% of volume changes a by 0.39%, b by 0.39% and c by 0.23%.", "The r²SCAN gap changes by −16 meV when squeezed and by −22 meV when stretched. Those make no single slope. The squeezed side alone gives a dE/d ln V of 0.82 eV and the stretched side −1.10, and neither counts as a result.", "The least direct gap changes by +19 meV when squeezed and by −32 meV when stretched. Those make no single slope. The squeezed side alone gives a dE/d ln V of −0.96 eV and the stretched side −1.62, and neither counts as a result."]}, "run_times": {"this_property": ["r²SCAN relaxation in a fixed cell, 6 runs (28 atoms, 64 k-points): from 20 s (2 steps) to 34 s (5 steps) on 16 vCPUs (AMD EPYC), summing to 2.7 min.", "r²SCAN single point with band energies, 3 runs (28 atoms, 18 k-points, bands at 34 k-points): 12 to 18 s each on 16 vCPUs (AMD EPYC), summing to 45 s.", "Together these used 55 vCPU-minutes."]}}